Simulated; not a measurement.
{"title": "Diffusion of K through V₂N, by V vacancies", "series": ["Guests in V₂N, on the V site", "K in conducting nitrides, on a metal's site"], "method": "Plane-wave PAW DFT in our DFT code, in a neutral periodic cell of the ideal crystal, of fixed size, at 0 K, with no zero-point energy or spin–orbit coupling. The learned potential PET-MAD-S 1.6 proposed starting structures, and gives none of the values. r²SCAN relaxed them with quicker settings: a 2×2×2 k-mesh, a smearing of 0.2 eV, coarser grids, larger cores for a host's late metals, and plane waves that fade out around 390 eV. r²SCAN's energies are single points at those structures, on a 6×6×6 mesh (interpolated from a coarser one) with that cutoff at 510 eV and a search for lower electronic and magnetic states, and are extrapolated from a smearing of 0.1 eV to none. PBEsol, RPBE and optB86b-vdW gave single points on the coarse mesh, with spin only where r²SCAN has moments and with those structures stretched to each one's own lattice, and take r²SCAN's correction for the mesh.", "search": "The potential found 28 forms and tried 115 paths between them. r²SCAN then made 18 relaxations, screened the saddles that could matter by single points, and made 11 climbing-image elastic bands, from bent starts. No saddle's vibrations were calculated. The search allows one vacancy, within 5.0 Å of the guest, and at most one host atom on a wrong site, so it leaves out clusters of vacancies. This is diffusion through the perfect lattice, while in a real film grain boundaries are often much faster.", "definitions": "The migration barrier is the highest saddle of the lowest path found on which the guest can travel without end, over the defect's lowest form. The pair has to travel as a whole, so the vacancy must also get round the guest, or leave it and come back. A binding energy is positive where the two attract. The activation energies are the highest saddle over the lone guest on its site, with and without the cost of making the vacancy, and hold at low temperature while few guests are paired. But where a vacancy costs less than the binding energy, most guests on these sites are paired in equilibrium, so the one with equilibrium vacancies counts from the pair, and equals the migration barrier. Clusters aren't allowed for. A guest that prefers another sort of site has to pay that difference too. A removed host atom goes to a reservoir at either of two limits. Each is where the host meets that pure element (body-centred cubic V; N₂ gas) or, if that comes first, where the other element's vacancies cost nothing. Each method has its own limits, which are named as in r²SCAN. These are outer bounds, which ignore antisites, the host's other compounds and any that the guest would form. A relaxation volume is by how much the defect would swell the crystal at a fixed shape (which the bulk modulus also assumes), and directions are on the conventional cell's three axes.", "known_errors": "Against measurements, the main method's activation energies with equilibrium vacancies, taken at a pure element's chemical potential or midway between the two and not at these records' narrower limits, were 51% off on average (2.25 eV, and at worst 101% too high, for Mo in MoSi₂) for 10 cases in TiC, ZrC, NbC, NiAl, MoSi₂, TiSi₂, CoSi₂ and TiN, and 9 were too high. That misses our mark for the values. The other functionals erred alike. The cell's size and the search's limits explain a part. The rest, which wasn't tested, is probably that real samples are off stoichiometry, and diffuse by clusters of defects or along boundaries. So diffusion in a real film may be many decades faster. The barrier wasn't checked apart from the other terms. In tests, a final mesh 1.6 times as dense moved 9 barriers by 0.01 eV on average (0.4% of their size, and 0.03 eV at most), and 21 vacancies' formation energies by 0.03 eV on average (1.4% of their size, and 0.13 eV at most). Cells of twice the size moved 14 barriers by 0.09 eV on average (3.0% of their size, and 0.39 eV at most), and 12 vacancies' formation energies by 0.07 eV on average (2.3% of their size, and 0.29 eV at most). VASP in our DFT code's place moved 7 barriers by 0.01 eV on average (0.3% of their size, and 0.02 eV at most), and 4 vacancies' formation energies by 0.01 eV on average (0.3% of their size, and 0.02 eV at most). The search can miss a lower path or form. Of 53 routes that a test searched again, twice as hard and with other potentials, 4 ended with a saddle or a resting form over 0.1 eV lower, and 2 with one that much higher, by up to 23% of the barrier. Binding energies are less sure in proportion. The denser mesh moved 7 of them by 0.03 eV on average (9% of their size, and 0.06 eV at most), and the larger cells moved 10 by 0.04 eV (10%, and 0.14 eV at most).", "host": {"name": "V₂N", "structure": "ε-Fe₂N type, a hexagonal metal with half its octahedral holes filled", "space_group": "P-31m (162)", "r²SCAN lattice constants, Å": [4.876, 4.876, 4.515], "r²SCAN bulk modulus, GPa": 287, "supercell": "108 sites, at least 10.75 Å from their images", "formation energy, eV per atom": {"r²SCAN": -1.1, "PBEsol": -1.12, "RPBE": -0.85, "optB86b-vdW": -1.1}, "r²SCAN mean Bader charges, e": {"V": 0.89, "N": -1.79}, "r²SCAN chemical potentials, in eV from the pure elements'": {"V-rich": {"V": 0.0, "N": -3.29}, "N-rich": {"V": -1.64, "N": 0.0}}}, "values": {"migration barrier, eV": {"r²SCAN": 4.55, "PBEsol": 4.66, "RPBE": 4.36, "optB86b-vdW": 4.49}, "vacancy's formation energy, eV": {"against pure V": {"r²SCAN": 2.77, "PBEsol": 3.0, "RPBE": 2.48, "optB86b-vdW": 2.88}, "V-rich": {"r²SCAN": 2.77, "PBEsol": 3.0, "RPBE": 2.48, "optB86b-vdW": 2.88}, "N-rich": {"r²SCAN": 1.13, "PBEsol": 1.31, "RPBE": 1.21, "optB86b-vdW": 1.23}}, "activation energy with equilibrium vacancies, eV": {"V-rich": {"r²SCAN": 4.55, "PBEsol": 4.84, "RPBE": 4.36, "optB86b-vdW": 4.6}, "N-rich": {"r²SCAN": 4.55, "PBEsol": 4.66, "RPBE": 4.36, "optB86b-vdW": 4.49}}, "binding energy of the lowest pair, eV": {"r²SCAN": 2.88, "PBEsol": 2.82, "RPBE": 2.66, "optB86b-vdW": 2.78}, "activation energy at a fixed concentration of vacancies, eV": {"r²SCAN": 1.67, "PBEsol": 1.84, "RPBE": 1.7, "optB86b-vdW": 1.72}, "r²SCAN binding energy of a pair 4.87 Å apart, partly with the quicker settings, eV": 0.02, "the path's highest hop that moves the guest": {"in which": "the guest moves 3.19 Å", "its top over the lowest pair, eV": {"r²SCAN": 4.5, "PBEsol": 4.55, "RPBE": 4.32, "optB86b-vdW": 4.45}}, "directions": "That barrier is for travel within the (0 0 1) plane or any equivalent. A vacancy that goes further than 5.0 Å from the guest wasn't tried, and might open more directions at that barrier.", "migration barrier in all three dimensions (an upper bound), eV": {"r²SCAN": 4.75, "PBEsol": 4.75, "RPBE": 4.47, "optB86b-vdW": 4.59}, "agreement": "r²SCAN, PBEsol, RPBE and optB86b-vdW put the migration barrier from 4.36 to 4.66 eV, a spread of 7% of r²SCAN's value."}, "rates": {"about": "Each is log₁₀ of a rate in s⁻¹, as ν exp(−E/kT) with that functional's energy. ν is 7.3 THz, the frequency in a sine-shaped well of the limiting hop's r²SCAN height, length and mass. That leaves out the entropy and the number of equivalent hops, which can add two or more decades, and an error of 0.1 eV is 0.75 decades at 400 °C.", "one pair's passages over the highest saddle": {"100 °C": {"r²SCAN": -48.5, "PBEsol": -50.1, "RPBE": -46.0, "optB86b-vdW": -47.8}, "400 °C": {"r²SCAN": -21.2, "PBEsol": -22.0, "RPBE": -19.7, "optB86b-vdW": -20.8}, "800 °C": {"r²SCAN": -8.5, "PBEsol": -9.0, "RPBE": -7.6, "optB86b-vdW": -8.2}}}, "the lowest form, in r²SCAN": {"form": "The guest lies off the sites, 1.36 Å from the nearest. Empty sites: V (1.4 Å from the guest), V (1.4 Å from the guest).", "guest's nearest atoms' distances, Å": {"N": [2.48, 2.48, 2.65, 2.65, 2.65, 2.65], "V": [2.57, 2.57, 2.57, 2.57, 3.16, 3.16, 3.16, 3.16]}, "guest's Bader charge, e": 0.58, "guest's Bader volume, Å³": 12.7, "guest's moment, μB": 0.0, "relaxation volume, Å³": 3.9, "atoms around the guest (x y z from it, Å)": "N -1.24 2.15 0.08; N 1.24 -2.15 -0.08; V -0.41 -2.24 -1.19; V -2.14 0.77 1.19; V 0.41 2.24 1.19; V 2.15 -0.77 -1.19; N -1.22 -0.76 -2.22; N 1.26 0.68 -2.22; N -1.26 -0.68 2.23; N 1.22 0.75 2.23; V 2.08 2.09 -1.14; V -2.85 -0.76 -1.14; V -2.08 -2.09 1.15; V 2.85 0.75 1.15; V 0.40 -0.69 -3.34; V -0.40 0.69 3.34"}, "the highest saddle, in r²SCAN": {"on a hop in which": "an atom of V moves 2.84 Å", "that atom's nearest atoms' distances, Å": {"N": [1.9, 2.0, 2.21], "V": [2.23, 2.3]}, "guest's nearest atoms' distances, Å": {"N": [2.33, 2.38, 2.46, 2.74, 2.88], "V": [2.55, 2.57, 2.6, 2.69, 2.71, 2.94]}, "guest's Bader charge, e": 0.51, "guest's Bader volume, Å³": 12.5, "guest's moment, μB": 0.01, "relaxation volume, Å³": 9.2, "atoms around the guest (x y z from it, Å)": "N -1.04 2.02 0.51; N -1.02 -0.99 -1.91; N 1.54 0.48 -1.86; V -1.90 0.59 1.61; V -0.21 -2.44 -0.78; V 1.77 -0.86 1.70; V 0.64 2.05 1.61; V 2.35 -1.01 -0.88; N 1.49 -2.28 0.33; N -0.98 -0.84 2.57; V -2.67 -0.97 -0.79; V 2.34 1.88 -0.67; V 0.64 -0.90 -2.97; N 1.46 0.67 2.79; V -1.81 -2.27 1.52; V -2.63 1.92 -0.67; V -0.15 3.34 -0.65"}, "path": {"about": "Energies here are r²SCAN's with the quicker settings, over form A, which is the lowest with the final ones. These hops can be repeated without end, and each round advances the guest by 2.44 Å along [1 1 0] on average.", "forms": {"A": {"energy, eV": 0.0, "form": "The guest lies off the sites, 1.36 Å from the nearest. Empty sites: V (1.4 Å from the guest), V (1.4 Å from the guest)."}, "B": {"energy, eV": 3.07, "form": "The guest is on a site of V, 0.52 Å from its centre. Empty site: V (3.6 Å from the guest)."}}, "hops": [{"from": "A", "to": "B", "in which": "an atom of V moves 2.84 Å", "top, eV": 4.57}, {"from": "B", "to": "B", "in which": "the guest moves 3.19 Å", "top, eV": 4.49}, {"from": "B", "to": "A", "in which": "an atom of V moves 2.84 Å", "top, eV": 4.57}]}, "run_times": ["r²SCAN relaxation of the perfect supercell, in our DFT code (108 atoms): 55 s on 16 vCPUs (AMD EPYC).", "r²SCAN single points at the full cutoff, on the fine mesh with a search for lower electronic states, and on the coarse mesh, in our DFT code, 2 runs (107 to 108 atoms): 657 to 684 s each on 16 vCPUs (AMD EPYC).", "single points in PBEsol, RPBE, optB86b-vdW, in our DFT code, 2 runs (107 to 108 atoms): 103 to 105 s each on 8 vCPUs (AMD EPYC).", "relaxations of a reference crystal or molecule in each functional, in our DFT code, 8 runs (1 to 9 atoms): 7 to 49 s each on 8 vCPUs (AMD EPYC).", "a search for forms and paths with the learned potential PET-MAD-S 1.6, which only proposes structures (107 atoms): 712 s on 8 vCPUs (Intel Xeon).", "a stretch of the search for the lowest path, which is many r²SCAN relaxations and elastic bands, in our DFT code (107 atoms): 230 s on one H100.", "r²SCAN single points at the full cutoff, on the fine mesh with a search for lower electronic states, and on the coarse mesh, in our DFT code, 8 runs (107 to 108 atoms): 36 to 61 s each on one H100.", "single points in PBEsol, RPBE, optB86b-vdW, in our DFT code, 2 runs (107 to 108 atoms): 12 to 107 s each on one H100.", "a search for single sites' forms with the learned potential PET-MAD-S 1.6, which only proposes structures, 2 runs (107 to 108 atoms): 53 to 533 s each on 4 vCPUs (AMD EPYC, Intel Xeon).", "r²SCAN relaxations of one site, in our DFT code, 2 runs (107 to 108 atoms): 109 to 436 s each on 8 vCPUs (AMD EPYC, AMD EPYC 9755)."]}